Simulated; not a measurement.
{"formula": "NaMgAs", "space_group": "P4/nmm", "property": "band gap", "method": {"name": "HSE06, without phonons or spin–orbit coupling, but for the values that name the coupling", "program": "dft", "known_error": "In our tests on 150 semiconductors to which it gave 1 to 4 eV, HSE06 missed the measured gap by 0.3 eV on average, and was up to about 1 eV too narrow in ionic ones."}, "notes": ["In our tests on 16 gaps under 4 eV, HSE06 with the coupling was 0.2 eV narrower than measured on average, and it can be 1 eV narrower in an ionic crystal."], "structure": {"origin_choice": 2, "cell": {"a": 4.393, "c": 7.111}, "sites": [["Na", "2c", 0.25, 0.25, 0.3674], ["Mg", "2a", 0.75, 0.25, 0], ["As", "2c", 0.25, 0.25, 0.7843]], "relaxed_in": "r²SCAN", "starting_structure": "a measured one from the Crystallography Open Database"}, "values": {"band_gap_eV": 1.78, "gap_type": "direct", "valence_top_at": "Γ", "conduction_bottom_at": "Γ", "least_direct_gap_eV": 1.78, "band_gap_with_spin_orbit_eV": 1.69}, "ground_state": {"method": "r²SCAN", "program": "dft", "energy_above_hull_meV_per_atom": 0, "band_gap_eV": 1.7, "magnetic_order": "none"}, "notes_on_the_results": {"notes": ["The gap with spin–orbit coupling is HSE06's, less the 0.09 eV that the coupling takes from the gap in r²SCAN on this structure."]}, "run_times": {"this_property": ["HSE06 single point with band energies (6 atoms, 64 k-points, bands at 1 k-point): 13 s on 16 vCPUs (AMD EPYC).", "r²SCAN+SOC single point with band energies (6 atoms, 64 k-points, with a search for the band edges over many further k-points): 6 s on 16 vCPUs (AMD EPYC).", "Together these used 5.1 vCPU-minutes.", "Of these, the runs added for a study of the band edges with spin–orbit coupling (methods run: r²SCAN+SOC) used 96 vCPU-seconds.", "A calculation may also rest on runs that weren't added for it."]}}